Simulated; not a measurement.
{"formula": "Mg6PtIn2", "space_group": "P-62m", "property": "optical response and colour of a metal", "method": {"name": "r²SCAN", "program": "dft", "known_error": "In our tests on 21 metals, its reflectance near 633 nm missed the measured one by 4 percentage points in the median, but by 19 to 28 in copper, TiN and AuAl₂, and in an earlier test by 38 in VN."}, "notes": ["The spectrum is that of independent particles, without local fields or spin–orbit coupling. The free electrons' damping isn't calculated, but taken as 0.1 eV. The transitions between bands are smeared by 0.1 eV, and their lifetimes, which would smooth peaks and dips, are left out.", "A reflectance is a flat surface's at normal incidence, and the colour is that of its mirror reflection in daylight. They and ε are means over polarisations. The film is free-standing and has that mean ε, and the sunlight is AM1.5G. The sphere is far smaller than the wavelength, and a value for a range is a mean over photon energy.", "The lowest plasmon is taken as the first energy at which ε₁ rises through zero with an ε₂ under 2, or under 5 if that zero is sharp. The strongest peak of energy loss can lie far higher. Over 8 eV ε₁ often grazes zero, so the plasmon can be many eV wide, and another zero could have counted. Its energy hasn't been tested against measurement."], "values": {"unscreened_plasma_energy_of_free_electrons_eV": 5.47, "least_unscreened_plasma_energy_over_polarisations_eV": 5.36, "polarisation_of_plasmon_and_onset": "none, as they are those of the mean ε", "lowest_plasmon_eV": 11.19, "interband_onset_eV": null, "reflectance_percent": {"450 nm": 74, "550 nm": 75, "633 nm": 77, "650 nm": 77}, "permittivity_at_633_nm": {"ε1": -22, "ε2": 24}, "interband_ε2": {"0.5 eV": 72, "0.75 eV": 83, "1 eV": 53, "1.25 eV": 39, "1.5 eV": 32, "2 eV": 22, "3 eV": 8.6, "5 eV": 2.6}, "plasmonic_quality_−ε1/ε2_at_633_nm": 0.9, "colour_CIELAB": {"L*": 90, "a*": 1, "b*": 1, "C*": 2}, "sunlight_absorbed_by_an_opaque_piece_percent": 24, "daylight_through_a_10_nm_film_percent": 18, "width_of_hyperbolic_range_eV": 0.0, "absorption_of_a_small_sphere_in_water_um2_per_um3": {"400 to 700 nm": 11, "700 to 1350 nm": 3.0}, "mean_interband_ε2_from_800_to_2500_nm": 55}, "structure": {"cell": {"a": 8.004, "c": 3.426}, "sites": [["Mg", "3f", 0.362, 0, 0], ["Mg", "3g", 0.7454, 0, 0.5], ["Pt", "1a", 0, 0, 0], ["In", "2d", "1/3", "2/3", 0.5]], "relaxed_in": "r²SCAN", "starting_structure": "a calculated one from the Alexandria database"}, "ground_state": {"method": "r²SCAN", "program": "dft", "energy_above_hull_meV_per_atom": 0, "magnetic_order": "none"}, "notes_on_the_results": {"notes": ["The free electrons' plasma energy is 5.47 eV (5.4 across c and 5.7 along c). With the transitions between bands, the lowest plasmon lies at 11.19 eV, where the mean ε₁ rises through zero and ε₂, with the free electrons' part, is 0.45.", "The mean ε₂ of the transitions between bands is already over 1 at 0.3 eV, the lowest energy that is looked at, so no onset is given. A clear window, in which it stays under 1 just above the plasmon, is looked for only where the plasmon lies under 5 eV.", "At 633 nm, by axis, ε is −20 + 30i across c and −26 + 12i along c. Depending on the polarisation, it reflects 73% across c and 85% along c, a contrast of 12 points.", "The absorption of a small sphere of it in water has no strong, clear peak between 0.5 and 5 eV, but rises to 181 μm² per μm³ by 5 eV. The sphere's plasmon needs ε₁ near −3.5 and a small ε₂."]}, "run_times": {"this_property": ["r²SCAN single point with independent-particle optics (9 atoms, 468 k-points, 115 bands, k·p interpolation between the k-points): 94 s on 4 vCPUs (AMD EPYC)."]}}